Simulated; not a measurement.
{"material": "amorphous SiO₂/largely crystalline HfO₂ with an oxide layer of 50% C and 50% Ta", "family": "dipole layers between amorphous silica and largely crystalline hafnia", "design": {"dopant": "Ta", "codopant": "C", "share": 50}, "added_cations_1e14_per_cm2": {"C": 3.63, "Ta": 3.63}, "method": "Learned potentials made this structure. NEP89 quenched the two films, and PET-MAD relaxed them, and then, with every mass set to 25 u, melted the middle of the stack at 5000 K, held it at 3200 K for 4.5 ps, cooled it to 1400 K in 9 ps and then to 100 K, and relaxed it. r²SCAN at 500 eV (PAW, Γ point, dipole correction) then relaxed it for up to 12 steps, towards 0.12 eV/Å. Atoms tagged 0 stayed where the potentials put them, and those tagged 2 moved as one body. The undoped stacks' and crystalline oxides' values were calculated beforehand in the DFT code, with the same PAW files. A threshold shift is the vacuum step of a blank, which is the same stack with a layer of HfO₂, less this stack's. In trials with C alone, no chain of bonds joined the silica to the hafnia in 12 of 16 cells. The shift of such a cell is that of two separate faces with the oxide between them, and not of a bonded gate stack. About half of the carbon was free CO₂.", "check_against_measurements": "This method missed its check: for six elements, differences between mean shifts were 0.32 V off, where 0.25 was allowed and predicting no change gives 0.44. That supports a large change's direction, and not its size. The other quantities are unchecked.", "limits": "There is no silicon channel, gate metal or fixed charge, and the layer was put at the interface by hand. The potentials have no explicit long-range electrostatics. PET-MAD's energies favour large dipoles more than r²SCAN's do, so it probably exaggerates differences between layers. The slab's free faces can set its gap. The melt's height is fixed by an assumed volume for each oxide, which the added thickness mostly repeats.", "note": "This is one small glass. Its step scatters from glass to glass by 0.6 to 1.2 V, depending on the layer, so only the mean of many is a prediction. A state's shares are as the DFT code divides it among the atoms, and another division would give other shares.", "zero_of_the_shifts": "The blank only adds HfO₂ to HfO₂, which should shift nothing, yet its vacuum step lies 0.26 ± 0.05 V from that of the stack with no layer, for an unknown cause. So the zero of these shifts is unsure by about that much, and those from the blank were mostly more negative than the measured ones.", "threshold_shift_of_all_cells_V": {"mean": -0.28, "standard_error": 0.088, "cells": 122, "mean_from_the_stack_with_no_layer": -0.017}, "r2SCAN": {"vacuum_step_hafnia_less_silica_eV": -1.335, "slab_gap_eV": 4.157, "highest_filled_state_shares": {"Si": 0.0, "O": 0.96, "Hf": 0.03, "C": 0.0, "Ta": 0.01}, "lowest_empty_state_shares": {"Si": 0.0, "O": 0.38, "Hf": 0.57, "C": 0.0, "Ta": 0.05}, "threshold_shift_V": -0.266, "largest_force_left_eV_per_angstrom": 0.283, "dopants": {"C": {"effective_coordination_number": 2.0, "oxygen_bond_angstrom": 1.162, "share_of_its_oxygens_on_Si": 0.0, "share_of_its_oxygens_on_Hf": 0.12}, "Ta": {"effective_coordination_number": 4.31, "oxygen_bond_angstrom": 1.887, "share_of_its_oxygens_on_Si": 0.12, "share_of_its_oxygens_on_Hf": 0.76}}, "Si_O_Si_bridges": 47, "oxygens_on_one_Si": 2, "O_O_bonds": 0}, "structure_from_the_learned_potentials": {"cell_angstrom": [10.5, 10.5, 30.0], "elements": "Si Si Si Si O Si O O O O O O O O Si O Si O O O O Si Si O Si O Si Si O Si O Si O O Si O O Si Si O Si O O O Si O Si O O O O O O O O Si O O O Si O O O O O O Si O O O Si O O O O Hf Hf Hf O O Hf O Hf O Hf O O Hf O O Hf Hf O O Hf Hf O O Hf Hf O O O O Hf O O Hf O Hf O O Hf O O O O O O O Hf O O O O Hf Hf O O O O O Hf Hf O O O O O O O O Hf Hf O O C O C Ta Ta O O O Ta C O O O C Ta O O O O O O O O O", "tags": "10110101010010101001100110010000001010010001110011011111001011010101111012222222211112211112212111111122111221212121221211121121221112221212222211111111111111111111111111", "positions_angstrom": [[5.346, 9.824, 12.662], [0.029, 0.477, 6.208], [4.288, 1.196, 10.874], [1.394, 1.073, 9.869], [0.359, 4.674, 5.569], [9.324, 2.499, 10.993], [9.82, 3.483, 7.591], [8.65, 1.159, 11.66], [0.684, 6.24, 7.779], [5.568, 9.782, 14.257], [0.181, 1.954, 5.557], [3.672, 9.9, 7.861], [10.214, 7.531, 10.074], [10.15, 7.222, 5.58], [4.478, 3.873, 9.505], [7.643, 7.976, 5.658], [10.319, 6.193, 9.144], [6.54, 6.491, 7.456], [8.519, 3.264, 5.288], [4.93, 10.498, 9.965], [1.379, 8.303, 12.094], [5.299, 6.483, 8.468], [2.772, 0.63, 7.259], [1.511, 4.54, 12.384], [8.287, 10.078, 11.354], [7.267, 3.893, 7.511], [9.726, 9.904, 8.729], [2.079, 5.116, 10.978], [4.418, 3.445, 7.96], [9.18, 8.419, 6.085], [9.658, 9.838, 5.409], [4.358, 3.107, 6.389], [4.987, 6.878, 5.377], [2.139, 1.494, 8.487], [10.45, 4.778, 12.815], [1.559, 10.446, 6.417], [4.193, 8.668, 12.312], [0.732, 6.16, 6.149], [6.57, 6.749, 5.868], [5.234, 7.988, 9.086], [3.713, 6.039, 6.04], [9.44, 8.628, 7.704], [3.912, 6.239, 7.644], [4.959, 2.592, 10.387], [4.228, 9.248, 9.215], [2.97, 6.445, 11.301], [8.556, 4.02, 8.465], [9.779, 0.637, 7.653], [4.769, 0.817, 12.368], [10.074, 6.362, 12.487], [2.232, 6.563, 5.647], [0.298, 2.122, 10.411], [5.374, 5.254, 9.557], [9.339, 9.005, 12.018], [8.404, 3.089, 9.779], [10.367, 7.784, 11.699], [7.074, 5.351, 5.218], [8.817, 5.601, 8.788], [9.474, 3.729, 12.033], [9.993, 3.36, 5.98], [0.722, 5.241, 10.095], [2.656, 1.068, 10.9], [3.708, 4.437, 5.692], [0.596, 10.153, 9.608], [3.584, 1.677, 6.3], [10.297, 4.344, 14.364], [7.146, 3.866, 5.886], [3.02, 4.144, 10.13], [2.942, 8.732, 10.042], [8.45, 9.95, 9.734], [2.881, 8.057, 11.506], [5.812, 2.971, 5.656], [4.169, 2.578, 20.578], [0.7, 6.678, 24.73], [7.704, 6.678, 24.723], [4.203, 0.059, 23.252], [5.952, 2.724, 24.353], [7.703, 0.061, 23.254], [5.953, 4.194, 22.96], [9.455, 6.723, 22.767], [9.452, 2.723, 24.359], [9.138, 9.086, 20.19], [4.65, 7.668, 18.064], [7.621, 0.497, 21.184], [2.521, 9.483, 20.165], [5.954, 6.722, 22.767], [9.454, 4.194, 22.968], [7.256, 2.192, 17.803], [7.428, 9.826, 16.548], [4.261, 5.437, 21.081], [7.967, 9.446, 18.494], [7.703, 5.309, 23.25], [7.699, 3.871, 24.78], [1.037, 6.159, 18.518], [0.703, 5.311, 23.255], [0.036, 4.335, 19.105], [8.826, 0.839, 18.67], [6.171, 4.082, 17.524], [4.751, 4.183, 19.41], [2.169, 2.125, 20.58], [8.694, 3.714, 18.239], [6.42, 2.841, 19.645], [2.45, 1.475, 22.77], [2.452, 9.447, 22.969], [9.523, 0.78, 20.541], [0.883, 0.154, 21.146], [6.391, 6.899, 17.262], [0.701, 0.061, 23.255], [5.955, 1.471, 22.77], [5.904, 7.007, 20.778], [2.449, 6.725, 22.772], [0.516, 5.484, 21.009], [4.203, 5.31, 23.251], [0.085, 2.562, 20.215], [4.204, 6.676, 24.725], [7.317, 6.861, 11.13], [9.452, 9.446, 22.964], [4.204, 3.869, 24.778], [4.158, 10.439, 21.124], [5.954, 9.443, 22.963], [5.763, 1.156, 20.532], [2.418, 0.768, 19.232], [7.769, 6.502, 21.261], [0.702, 1.429, 24.73], [1.092, 10.37, 16.654], [9.622, 7.152, 20.682], [2.453, 2.723, 24.355], [1.192, 7.94, 20.547], [7.701, 9.12, 24.78], [0.7, 9.121, 24.781], [3.78, 5.839, 18.502], [3.945, 7.851, 20.155], [2.402, 6.218, 20.176], [2.452, 7.974, 24.357], [4.203, 9.118, 24.779], [0.703, 3.871, 24.783], [9.024, 5.993, 19.093], [7.703, 1.428, 24.729], [6.354, 8.345, 19.331], [4.202, 1.427, 24.724], [2.453, 4.196, 22.966], [9.452, 1.474, 22.773], [5.953, 7.972, 24.353], [9.452, 7.972, 24.353], [4.596, 9.38, 17.055], [1.119, 7.308, 15.824], [6.907, 6.074, 11.876], [2.469, 8.534, 18.253], [3.871, 5.937, 15.294], [5.766, 10.375, 16.038], [7.448, 5.471, 17.857], [0.545, 3.762, 17.217], [9.663, 9.788, 14.748], [2.252, 4.026, 19.696], [9.583, 3.873, 16.064], [8.974, 8.86, 14.669], [9.579, 8.447, 17.663], [6.328, 0.452, 18.724], [8.503, 2.398, 16.044], [2.042, 0.334, 16.182], [0.84, 7.776, 17.476], [3.72, 4.97, 14.698], [5.822, 1.671, 16.387], [6.269, 5.533, 19.539], [8.548, 5.435, 16.265], [4.034, 6.933, 15.882], [2.976, 0.805, 15.686], [6.491, 5.289, 12.621], [6.808, 9.689, 11.933], [8.28, 7.938, 14.564]]}, "structure_after_r2SCAN": {"cell_angstrom": [10.5, 10.5, 30.0], "elements": "Si Si Si Si O Si O O O O O O O O Si O Si O O O O Si Si O Si O Si Si O Si O Si O O Si O O Si Si O Si O O O Si O Si O O O O O O O O Si O O O Si O O O O O O Si O O O Si O O O O Hf Hf Hf O O Hf O Hf O Hf O O Hf O O Hf Hf O O Hf Hf O O Hf Hf O O O O Hf O O Hf O Hf O O Hf O O O O O O O Hf O O O O Hf Hf O O O O O Hf Hf O O O O O O O O Hf Hf O O C O C Ta Ta O O O Ta C O O O C Ta O O O O O O O O O", "tags": "10110101010010101001100110010000001010010001110011011111001011010101111012222222211112211112212111111122111221212121221211121121221112221212222211111111111111111111111111", "positions_angstrom": [[5.37, 9.831, 12.666], [0.029, 0.477, 6.208], [4.29, 1.192, 10.874], [1.395, 1.077, 9.873], [0.359, 4.674, 5.569], [9.334, 2.511, 11.007], [9.82, 3.483, 7.591], [8.66, 1.163, 11.659], [0.684, 6.24, 7.779], [5.67, 9.843, 14.252], [0.181, 1.954, 5.557], [3.672, 9.9, 7.861], [10.224, 7.538, 10.068], [10.15, 7.222, 5.58], [4.466, 3.874, 9.506], [7.643, 7.976, 5.658], [10.322, 6.19, 9.148], [6.54, 6.491, 7.456], [8.519, 3.264, 5.288], [4.928, 10.497, 9.963], [1.384, 8.318, 12.1], [5.299, 6.483, 8.468], [2.772, 0.63, 7.259], [1.487, 4.555, 12.412], [8.293, 10.085, 11.35], [7.267, 3.893, 7.511], [9.726, 9.904, 8.729], [2.069, 5.117, 11.001], [4.418, 3.445, 7.96], [9.18, 8.419, 6.085], [9.658, 9.838, 5.409], [4.358, 3.107, 6.389], [4.987, 6.878, 5.377], [2.139, 1.494, 8.487], [10.428, 4.812, 12.842], [1.559, 10.446, 6.417], [4.206, 8.677, 12.331], [0.732, 6.16, 6.149], [6.57, 6.749, 5.868], [5.236, 7.988, 9.086], [3.713, 6.039, 6.04], [9.44, 8.628, 7.704], [3.912, 6.239, 7.644], [4.954, 2.59, 10.381], [4.227, 9.246, 9.217], [2.962, 6.448, 11.321], [8.556, 4.02, 8.465], [9.779, 0.637, 7.653], [4.776, 0.816, 12.365], [10.072, 6.385, 12.476], [2.232, 6.563, 5.647], [0.306, 2.131, 10.42], [5.371, 5.252, 9.555], [9.342, 9.014, 12.015], [8.417, 3.102, 9.791], [10.374, 7.799, 11.694], [7.074, 5.351, 5.218], [8.817, 5.601, 8.788], [9.48, 3.725, 12.071], [9.993, 3.36, 5.98], [0.721, 5.236, 10.1], [2.658, 1.062, 10.901], [3.708, 4.437, 5.692], [0.594, 10.159, 9.608], [3.584, 1.677, 6.3], [10.215, 4.493, 14.414], [7.146, 3.866, 5.886], [3.018, 4.148, 10.153], [2.95, 8.726, 10.054], [8.452, 9.955, 9.73], [2.891, 8.062, 11.525], [5.812, 2.971, 5.656], [4.128, 2.933, 20.678], [0.659, 7.11, 24.869], [7.663, 7.109, 24.862], [4.162, 0.49, 23.391], [5.911, 3.155, 24.492], [7.662, 0.492, 23.393], [5.912, 4.626, 23.099], [9.414, 7.154, 22.906], [9.411, 3.154, 24.498], [9.07, 9.44, 20.366], [4.587, 8.039, 18.191], [7.587, 0.883, 21.326], [2.495, 9.845, 20.305], [5.913, 7.153, 22.906], [9.412, 4.626, 23.108], [7.204, 2.462, 17.903], [7.473, 9.983, 16.671], [4.23, 5.795, 21.22], [7.921, 9.757, 18.666], [7.662, 5.74, 23.389], [7.658, 4.302, 24.919], [1.038, 6.512, 18.652], [0.662, 5.742, 23.394], [-0.006, 4.68, 19.203], [8.777, 1.157, 18.807], [6.078, 4.345, 17.648], [4.734, 4.503, 19.499], [2.129, 2.48, 20.709], [8.631, 4.006, 18.346], [6.396, 3.135, 19.752], [2.408, 1.906, 22.909], [2.411, 9.878, 23.108], [9.481, 1.148, 20.673], [0.857, 0.556, 21.28], [6.293, 7.139, 17.396], [0.66, 0.492, 23.395], [5.914, 1.903, 22.909], [5.852, 7.28, 20.892], [2.408, 7.157, 22.911], [0.472, 5.878, 21.152], [4.162, 5.741, 23.39], [0.036, 2.921, 20.321], [4.163, 7.107, 24.864], [7.236, 6.715, 11.376], [9.411, 9.877, 23.103], [4.162, 4.3, 24.917], [4.099, 10.832, 21.267], [5.912, 9.875, 23.102], [5.732, 1.509, 20.668], [2.382, 1.122, 19.352], [7.732, 6.853, 21.396], [0.661, 1.86, 24.869], [0.952, 10.551, 16.887], [9.573, 7.495, 20.793], [2.412, 3.154, 24.495], [1.146, 8.318, 20.619], [7.66, 9.551, 24.919], [0.658, 9.552, 24.92], [3.79, 6.192, 18.669], [3.915, 8.218, 20.302], [2.368, 6.561, 20.33], [2.41, 8.405, 24.496], [4.162, 9.549, 24.918], [0.662, 4.303, 24.922], [8.979, 6.296, 19.207], [7.662, 1.86, 24.868], [6.307, 8.619, 19.437], [4.161, 1.858, 24.864], [2.412, 4.627, 23.106], [9.411, 1.906, 22.912], [5.912, 8.403, 24.492], [9.411, 8.404, 24.492], [4.616, 9.661, 17.019], [1.022, 7.643, 15.991], [6.672, 5.96, 12.058], [2.504, 8.89, 18.37], [3.314, 6.226, 15.685], [5.868, 10.54, 16.013], [7.382, 5.743, 17.982], [0.487, 4.135, 17.32], [9.737, 10.018, 14.734], [2.178, 4.39, 19.836], [9.52, 4.146, 16.162], [9.135, 9.022, 14.734], [9.561, 8.732, 17.909], [6.3, 0.743, 18.874], [8.487, 2.64, 16.185], [1.807, 0.578, 16.293], [0.828, 8.147, 17.647], [2.862, 5.252, 15.272], [5.877, 1.828, 16.402], [6.293, 5.764, 19.715], [8.428, 5.664, 16.346], [3.825, 7.214, 16.065], [2.631, 1.112, 15.685], [6.107, 5.209, 12.742], [6.812, 9.69, 11.901], [8.52, 8.039, 14.704]]}, "run_times": ["melt and quench of 2 cells with the learned potential PET-MAD, 64 runs (170 atoms): 2,721 to 7,234 s each on 4 vCPUs (AMD EPYC, Intel Xeon).", "r²SCAN relaxation, 125 runs (170 atoms): 143 to 1,451 s each on 16 vCPUs (AMD EPYC, Intel Xeon).", "HSE06 single point, 4 runs (170 atoms): 526 to 774 s each on 16 vCPUs (AMD EPYC, Intel Xeon)."]}